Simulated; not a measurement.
{"formula": "Rb4CaU3O12", "space_group": "Im-3m", "property": "effective masses", "method": {"name": "r²SCAN without spin–orbit coupling or phonons, as the bare bands' conductivity masses, averaged over each edge's carriers at 300 K", "program": "The DFT code and BoltzTraP2 26.3.1"}, "notes": ["The distance to the next band is the least at one k-point, among the states within 0.1 eV of the edge.", "A density-of-states mass gives the effective density of states at 300 K, and can lie under the conductivity mass where a band isn't parabolic.", "Values are capped at 50 mₑ. A heavier mass is only rough, and the interpolation's noise can make it far too light.", "The calculated cell is nearly 4 copies of a smaller one. That folds the bands, so the next band can be the same one, brought from another wavevector.", "In reality an actinide's 5f bands are much changed by spin–orbit coupling and by correlation, which are left out, so the figures for any edge that is made of them are only a rough guide.", "The remaining notes are on the crystal's structure and ground state.", "Where empty 5f levels set the gap, that in r²SCAN can be far narrower than a hybrid functional's, and we haven't tested it against measurement.", "With spin–orbit coupling a gap in r²SCAN is usually too narrow, so it needn't be nearer the real one than the gap without."], "caution": "Some of these results are doubtful; see the notes after them.", "values": {"electron_mass_mₑ": "over 50", "electron_density_of_states_mass_mₑ": 20, "effective_density_of_conduction_states_at_300_K_per_cm3": 2.3e+21, "distance_to_the_next_conduction_band_eV": 0.0, "hole_mass_mₑ": 3.0, "hole_density_of_states_mass_mₑ": 7.2, "effective_density_of_valence_states_at_300_K_per_cm3": 4.9e+20, "distance_to_the_next_valence_band_eV": 0.0}, "structure": {"cell": {"a": 8.678}, "sites": [["Rb", "8c", 0.25, 0.25, 0.25], ["Ca", "2a", 0, 0, 0], ["U", "6b", 0, 0.5, 0.5], ["O", "12d", 0.25, 0, 0.5], ["O", "12e", 0.2753, 0, 0]], "relaxed_in": "r²SCAN", "starting_structure": "a calculated one from the Alexandria database"}, "ground_state": {"method": "r²SCAN", "program": "dft", "energy_above_hull_meV_per_atom": 0, "magnetic_order": "none"}, "notes_on_the_results": {"notes": ["Electrons: 61 mₑ in all directions. Their density-of-states mass, with all bands and valleys, is 20.3 mₑ. At the edge's own wavevector, the next band lies 0.04 eV higher. Among the states within 0.1 eV of the edge, that vertical distance falls to zero.", "Three bands meet at the valence top, to within 5 meV."], "on_the_method": {"known_error": "We have no test on bands as narrow as its electrons' and holes', whose masses depend strongly on the functional, and whose real carriers often hop as small polarons."}}, "run_times": {"this_property": ["r²SCAN single point with band energies, 3 runs (20 atoms, 3×3×3 k-mesh): from 10 s (bands at 1 k-point) to 18 s (bands at 16 k-points) on 4 vCPUs (Intel Xeon), summing to 41 s.", "r²SCAN single point with band energies, 4 runs (20 atoms, 3×3×3 k-mesh): from 16 s (bands at 96 k-points) to 34 s (bands at 320 k-points) on 16 vCPUs (Intel Xeon), summing to 95 s.", "BoltzTraP2, band interpolation and Boltzmann transport (20 atoms, 15 bands, 218 irreducible k-points): 13 s on 4 vCPUs (Intel Xeon).", "Together these used 29 vCPU-minutes."]}}